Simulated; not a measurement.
{"formula": "Bi2I4O13", "space_group": "P2_12_12_1", "property": "a calculation that gave no result", "of": "the gap in HSE06 with spin–orbit coupling, also where it is narrow", "method": {"name": "HSE06 with spin–orbit coupling, starting from the crystal as relaxed in r²SCAN", "program": "dft", "in_general": "HSE06 is made self-consistent with spin–orbit coupling, on the ground state's structure, without temperature or zero-point motion. On 19 semiconductors relaxed in r²SCAN, five with Pb or Bi, it missed measured gaps by 0.16 eV on average. Those of the diamond and zinc-blende types were 0.1 to 0.4 eV too narrow, and inverted ones too narrow or closed. In halide perovskites, tested apart, gaps were at least 0.5 eV too narrow. The DFT code gives the levels, and our own scripts find the band edges among them, starting from where r²SCAN has them with the coupling and HSE06 without it."}, "notes": ["Its times may leave out other runs that it had begun."], "structure": {"cell": {"a": 5.763, "b": 12.386, "c": 16.952}, "sites": [["Bi", "4a", 0.2115, 0.1535, 0.174], ["Bi", "4a", 0.2317, 0.5127, 0.2031], ["I", "4a", 0.0607, 0.1409, 0.9694], ["I", "4a", 0.1172, 0.5485, 0.9272], ["I", "4a", 0.1839, 0.8286, 0.2368], ["I", "4a", 0.2377, 0.8334, 0.9099], ["O", "4a", 0.0257, 0.0695, 0.3968], ["O", "4a", 0.0384, 0.5076, 0.5588], ["O", "4a", 0.0408, 0.6324, 0.4263], ["O", "4a", 0.0619, 0.1673, 0.5574], ["O", "4a", 0.0787, 0.5358, 0.8203], ["O", "4a", 0.094, 0.9446, 0.5509], ["O", "4a", 0.087, 0.3307, 0.2028], ["O", "4a", 0.0902, 0.8465, 0.8145], ["O", "4a", 0.1012, 0.2897, 0.39], ["O", "4a", 0.0908, 0.9829, 0.2239], ["O", "4a", 0.1068, 0.1528, 0.8147], ["O", "4a", 0.1322, 0.6671, 0.2633], ["O", "4a", 0.1923, 0.717, 0.5606]], "relaxed_in": "r²SCAN", "starting_structure": "a measured one from the Crystallography Open Database"}, "notes_on_the_results": {"notes": ["For this cell, the hybrid's levels with spin–orbit coupling need more than 48 GiB of memory, and no run with more gave a result here."]}, "run_times": {"this_calculation": ["HSE06 single point with band energies (76 atoms, 4 k-points, bands at 7 k-points): 3.8 min on 32 vCPUs (AMD EPYC).", "r²SCAN+SOC single point with band energies (76 atoms, 6 k-points, with a search for the band edges over many further k-points): 4.1 min on 16 vCPUs (Intel Xeon).", "The DFT code, check of an input that wasn't run, unfinished, 2 runs: 22 to 66 s each on 32 vCPUs.", "Together these used 3.9 vCPU-hours."]}}